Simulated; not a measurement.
{"formula": "NaCuC2", "space_group": "P4/mmm", "property": "phonon spectrum", "method": {"name": "harmonic phonons by finite displacements in r²SCAN", "program": "The DFT code for the forces and phonopy 4.13 for the interpolation, with our own scripts for the force constants and sums", "known_error": "In our tests of r²SCAN on insulators without moments, the highest optical frequency at Γ, without any longitudinal shift, was typically 1.3% from the measured one (91 crystals) and the entropy at 298 K 1.2% (62), with nine in ten within about 6 and 4%, but one soft polar mode was 30% too low."}, "notes": ["The force constants are from frozen waves at 10 distinct wavevectors, on a superlattice that is at least 14 Å across.", "The LO–TO splitting is from Born charges and ε∞ found by perturbation theory with r²SCAN.", "The sums over the modes are given whether or not the crystal survives to each temperature, and leave out anharmonicity and thermal expansion.", "An instability between the calculated wavevectors could be missed, as could a weak one to a uniform strain.", "The Debye temperature is that of a Debye spectrum with the same mean frequency, and can lie far from the usual one, which rests on the sound waves.", "The dispersion's lines are in the reciprocal axes of the conventional cell, and run from Γ up to the wave that doubles the primitive cell. A point with * is interpolated, which is least sure for the lowest branches, and can make a real mode imaginary. At ζ = 0 the longitudinal modes have their shift for that direction.", "The remaining notes are on the crystal's structure and ground state.", "In an intermetallic compound, boride, carbide or silicide of a transition metal, the gap in r²SCAN can be too wide as well as too narrow."], "structure": {"cell": {"a": 3.725, "c": 4.913}, "sites": [["Na", "1a", 0, 0, 0], ["Cu", "1d", 0.5, 0.5, 0.5], ["C", "2h", 0.5, 0.5, 0.1266]], "relaxed_in": "r²SCAN", "starting_structure": "a calculated one from the Materials Cloud three-dimensional crystals database, as copied in the data set Massive Atomic Diversity"}, "values": {"has_imaginary_modes": false, "highest_frequency_cm-1": 1998, "optical_frequencies_at_gamma_cm-1": [99, 155, 155, 311, 311, 374, 374, 658, 1998], "frequencies_at_zone_boundary_cm-1": {"M": [34, 72, 72, 76, 176, 176, 349, 349, 384, 384, 652, 1988], "X": [40, 72, 84, 85, 162, 225, 292, 351, 370, 388, 655, 1993], "R": [44, 71, 93, 162, 178, 202, 265, 332, 454, 473, 626, 1973], "A": [56, 56, 86, 149, 149, 275, 275, 332, 470, 470, 623, 1967], "Z": [70, 70, 71, 71, 108, 238, 238, 332, 458, 458, 630, 1984]}, "dispersion_cm-1": {"(ζ, 0, 0)": {"ζ = 0": [0, 0, 0, 99, 155, 166, 311, 361, 374, 374, 658, 1998], "ζ = 1/8*": [13, 28, 43, 97, 156, 171, 308, 362, 373, 376, 658, 1997], "ζ = 1/4*": [25, 52, 71, 92, 157, 188, 302, 361, 372, 381, 657, 1996], "ζ = 3/8*": [36, 67, 82, 86, 160, 212, 295, 355, 371, 386, 656, 1994], "ζ = 1/2": [40, 72, 84, 85, 162, 225, 292, 351, 370, 388, 655, 1993]}, "(ζ, ζ, 0)": {"ζ = 0": [0, 0, 0, 99, 155, 166, 311, 361, 374, 374, 658, 1998], "ζ = 1/8*": [17, 35, 59, 95, 159, 175, 317, 353, 375, 375, 658, 1997], "ζ = 1/4": [30, 59, 83, 87, 166, 192, 331, 340, 379, 379, 656, 1993], "ζ = 3/8*": [35, 69, 79, 80, 173, 186, 343, 343, 383, 383, 653, 1990], "ζ = 1/2": [34, 72, 72, 76, 176, 176, 349, 349, 384, 384, 652, 1988]}, "(0, 0, ζ)": {"ζ = 0": [0, 0, 0, 113, 155, 155, 311, 311, 374, 374, 658, 1998], "ζ = 1/8*": [9, 9, 87, 141, 149, 149, 288, 288, 397, 397, 655, 1996], "ζ = 1/4*": [23, 23, 102, 131, 131, 232, 259, 259, 430, 430, 647, 1990], "ζ = 3/8*": [44, 44, 102, 102, 106, 243, 243, 305, 451, 451, 636, 1985], "ζ = 1/2": [70, 70, 71, 71, 108, 238, 238, 332, 458, 458, 630, 1984]}}, "density_of_states": {"bin_width_cm-1": 100, "percent_of_modes": [26, 18, 16, 11, 13, 0, 8, 0, 0, 0, 0, 0, 0, 0, 0, 0, 0, 0, 0, 8]}, "mean_frequency_cm-1": 400, "mean_frequency_by_element_cm-1": {"Na": 146, "Cu": 159, "C": 647}, "debye_temperature_of_the_mean_frequency_K": 767, "widest_gap_cm-1": 1309, "branch_groups": [{"branches": 8, "range_cm-1": [0, 362], "kinetic_energy_percent": {"Na": 37, "Cu": 35, "C": 28}}, {"branches": 2, "range_cm-1": [370, 473], "kinetic_energy_percent": {"C": 96}}, {"branches": 1, "range_cm-1": [623, 658], "kinetic_energy_percent": {"C": 85, "Cu": 15}}, {"branches": 1, "range_cm-1": [1967, 1998], "kinetic_energy_percent": {"C": 100}}], "zero_point_energy_meV_per_atom": 74.4, "vibrational_free_energy_meV_per_atom": {"50 K": 74, "100 K": 70, "200 K": 56, "298 K": 32, "600 K": -75, "1000 K": -271}, "vibrational_entropy_J_per_K_mol_atoms": {"50 K": 3.5, "100 K": 9.3, "200 K": 19.0, "298 K": 26.3, "600 K": 41.0, "1000 K": 52.8}, "isochoric_heat_capacity_J_per_K_mol_atoms": {"50 K": 5.9, "100 K": 11.0, "200 K": 16.9, "298 K": 19.5, "600 K": 22.3, "1000 K": 23.6}, "isochoric_specific_heat_at_298_K_J_per_g_K": 0.706, "mean_on_site_force_constant_N_per_m": {"Na": 34, "Cu": 187, "C": 563}, "rms_displacement_along_one_axis_at_298_K_Å": {"Na": 0.166, "Cu": 0.146, "C": 0.126}, "rms_displacement_along_one_axis_at_0_K_Å": {"Na": 0.078, "Cu": 0.056, "C": 0.067}, "rms_displacement_by_axis_at_298_K_Å": {"Na": {"c": 0.212, "perpendicular to c": 0.137}, "Cu": {"c": 0.091, "perpendicular to c": 0.167}, "C": {"c": 0.094, "perpendicular to c": 0.14}}}, "ground_state": {"method": "r²SCAN", "program": "dft", "energy_above_hull_meV_per_atom": 283, "magnetic_order": "none"}, "notes_on_the_results": {"notes": ["The optical frequencies at Γ are without the shift of the longitudinal modes, which takes none above the highest.", "The zone's boundary is listed only where a wave doubles the cell. The softest mode there has 72% of its kinetic energy on Cu and 28% on C, and moves the atoms mostly along c."]}, "run_times": {"this_property": ["r²SCAN single point, 18 runs: from 6 s (4 atoms, 512 k-points) to 27 s (8 atoms, 256 k-points) on 4 vCPUs, summing to 5.6 min.", "r²SCAN single point, 12 runs (16 atoms, 128 k-points): 9 to 42 s each on 16 vCPUs, summing to 3.1 min.", "r²SCAN DFPT permittivity and Born charges with their ground state (4 atoms, 360 k-points, further k-points of its own for the field's response): 22 s on 4 vCPUs (AMD EPYC).", "phonopy, phonon spectrum and thermal properties from given force constants (4 atoms): 2 s on 4 vCPUs (AMD EPYC).", "phonopy, phonon density of states from given force constants (4 atoms): 2 s on 4 vCPUs (AMD EPYC).", "phonopy, phonon dispersion from given force constants (4 atoms): 2 s on 4 vCPUs (AMD EPYC).", "Together these used 74 vCPU-minutes."]}}